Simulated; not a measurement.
{"formula": "DyAuGe", "space_group": "P6_3mc", "property": "Seebeck coefficient against doping and temperature", "of": {"carriers": "holes"}, "method": {"name": "Boltzmann equation at a constant relaxation time, on HSE06's bands without spin–orbit coupling, as our own script fitted them to its levels and r²SCAN's", "program": "Our DFT code and BoltzTraP2 26.3.1", "known_error": "In our tests on five undoped semimetals at 300 K, it had the wrong sign in two, and missed the measured coefficients by 8 to 79 μV/K, while it gave another, Fe₂VAl, a false gap of about 1 eV. In later tests with our DFT code on ScAs and WSi₂, whose bands overlap by over 1 eV, it had the right signs, and missed their small coefficients by up to 7 μV/K. Our only test on a doped crystal whose bands overlap by over 0.1 eV in r²SCAN was Cu₃SbSe₄, which is really a semiconductor, and there it missed measured coefficients by up to 370 μV/K. Those tests were with spin–orbit coupling."}, "notes": ["BoltzTraP2 interpolated the bands from 719 k-points that symmetry leaves distinct, and misses further points near the edges by about 2 meV.", "Each mass is that of one parabolic band with as many holes and the same conductivity or Seebeck coefficient. Those are of the holes alone, and count the undoped crystal's own among them.", "The values without an axis are for grains of all orientations side by side.", "While one sign of carrier conducts, the coefficient depends on how the relaxation time changes with energy, and not on its length. The second set of values has scattering in proportion to the density of states, which in doped crystals missed measurements by more, nearly always falling short, and sometimes had the wrong sign. Among undoped semimetals it had the measured sign in CoSi, NbP, NbAs, TaAs and ScAs, but on r²SCAN's bands not in Fe₂VAl.", "Doping only moves the Fermi level in the static crystal's bands, which is crude at 10²¹ per cm³. Phonon drag and polarons are left out, and whether the crystal can be so doped or so heated isn't calculated.", "The remaining notes are on the crystal's structure and ground state.", "Dy is calculated as trivalent, with its 4f electrons held in the core, so their moment and levels are left out. Its PAW file is pslibrary's, regenerated with an added f projector that was set by agreement with VASP.", "The ground state's values with spin–orbit coupling are our DFT code's without it, plus the changes that VASP finds in r²SCAN, since our DFT code can't add it with our PAW files that hold 4f electrons in the core."], "caution": "Some of these results are doubtful; see the notes after them.", "values": {"net_doping_per_cm3": [1e+18, 1e+19, 1e+20, 1e+21], "seebeck_coefficient_microvolt_per_K": {"300 K": [-24, -23, -8, null], "600 K": [-26, -25, -9, null], "900 K": [-21, -20, -7, null]}, "seebeck_coefficient_with_scattering_by_density_of_states_microvolt_per_K": {"300 K": [116, 114, 83, null], "600 K": [75, 73, 52, null], "900 K": [51, 50, 37, null]}, "seebeck_coefficient_by_axis_microvolt_per_K": {"a": {"300 K": [-23, -22, -8, null], "600 K": [-24, -23, -8, null], "900 K": [-18, -17, -5, null]}, "c": {"300 K": [-32, -31, -13, null], "600 K": [-40, -38, -14, null], "900 K": [-40, -38, -15, null]}}, "conductivity_over_relaxation_time_1e18_per_ohm_m_s": {"300 K": [33, 33, 31, null], "600 K": [36, 36, 36, null], "900 K": [41, 41, 41, null]}, "conductivity_over_relaxation_time_by_axis_1e18_per_ohm_m_s": {"a": {"300 K": [42, 42, 40, null], "600 K": [47, 46, 46, null], "900 K": [52, 52, 52, null]}, "c": {"300 K": [14, 14, 13, null], "600 K": [16, 16, 15, null], "900 K": [20, 20, 19, null]}}, "undoped_seebeck_coefficient_microvolt_per_K": {"300 K": -24, "600 K": -26, "900 K": -21}, "undoped_seebeck_coefficient_with_scattering_by_density_of_states_microvolt_per_K": {"300 K": 116, "600 K": 75, "900 K": 51}, "undoped_seebeck_coefficient_by_axis_microvolt_per_K": {"a": {"300 K": -23, "600 K": -24, "900 K": -18}, "c": {"300 K": -32, "600 K": -40, "900 K": -40}}, "undoped_conductivity_over_relaxation_time_1e18_per_ohm_m_s": {"300 K": 33, "600 K": 36, "900 K": 41}, "undoped_conductivity_over_relaxation_time_by_axis_1e18_per_ohm_m_s": {"a": {"300 K": 42, "600 K": 47, "900 K": 52}, "c": {"300 K": 14, "600 K": 16, "900 K": 20}}, "undoped_carriers_of_each_sign_per_cm3": {"300 K": 1.4e+20, "600 K": 1.8e+20, "900 K": 2.3e+20}, "fermi_level_below_the_valence_band_top_eV": {"300 K": [0.55, 0.55, 0.58, null], "600 K": [0.6, 0.6, 0.63, null], "900 K": [0.65, 0.65, 0.68, null]}, "conductivity_mass_in_electron_masses": {"300 K": [0.16, 0.16, 0.17, null], "600 K": [0.18, 0.18, 0.18, null], "900 K": [0.2, 0.2, 0.21, null]}, "seebeck_mass_in_electron_masses": {"300 K": [0.19, 0.19, 0.19, null], "600 K": [0.19, 0.19, 0.2, null], "900 K": [0.21, 0.21, 0.21, null]}, "highest_power_factor_over_relaxation_time_1e10_W_per_m_K2_s": {"300 K": 1.0, "600 K": 4.5, "900 K": 10}, "doping_at_that_power_factor_per_cm3": {"300 K": 8e+20, "600 K": 9e+20, "900 K": 9e+20}, "seebeck_coefficient_at_that_power_factor_microvolt_per_K": {"300 K": 12, "600 K": 25, "900 K": 39}, "overlap_of_these_bands_eV": 0.58}, "structure": {"cell": {"a": 4.423, "c": 7.336}, "sites": [["Dy", "2a", 0, 0, 0], ["Au", "2b", "1/3", "2/3", 0.2115], ["Ge", "2b", "1/3", "2/3", 0.792]], "relaxed_in": "r²SCAN", "starting_structure": "a calculated one from the Materials Project"}, "ground_state": {"method": "r²SCAN", "program": "our DFT code", "energy_above_hull_meV_per_atom": 0, "magnetic_order_without_4f_moments": "none"}, "notes_on_the_results": {"notes": ["The bands are r²SCAN's, corrected by a fit to HSE06's own levels at 98 k-points. Near the edges the fit misses a point that is left out of it by about 21 meV, on average.", "The bands have an overlap of 0.58 eV, against an overlap of 0.42 eV in r²SCAN. A narrow gap or an overlap can change much with the method, and these results with it. The 4f electrons of Dy are held in the core. That leaves out their moments, which would scatter the carriers, and their levels, which may lie in the gap and trap them.", "Within 0.3 eV of their top, the valence bands have maxima at Γ (one valley, shared by 2 bands). Near the conduction band's bottom the fit misses one of HSE06's own levels by 34 meV.", "These bands leave out spin–orbit coupling, which our DFT code can't give with the PAW files that we made to hold 4f in the core. It would change the coefficient wherever it splits or moves a band's edge, and may well split the holes', which several bands share. In VASP's r²SCAN, the bands have an overlap of 0.41 eV with it, and an overlap of 0.42 eV without.", "If the real crystal has a gap, even HSE06 may leave it too narrow or closed, since the structure was relaxed without one, which can move the bonds that set it.", "The undoped crystal's own electrons and holes change the coefficient by 10 μV/K or more up to 10²⁰ per cm³ at 300 K, up to 10²⁰ at 600 K and up to 10²⁰ at 900 K, and the second set's often at heavier doping and lower temperature too. Those values, of which some even have their sign reversed, hang on the overlap, and on giving electrons and holes the same relaxation time.", "The undoped values hang on the overlap, and the coefficient above all on the assumption that electrons and holes have the same relaxation time. At 300, 600 and 900 K the two sets disagree even in its sign, so the bands alone don't settle it.", "A null Seebeck coefficient at one doping is where the Fermi level would lie over 0.5 eV beyond the overlap, which wasn't calculated.", "The highest power factor is sought among the dopings of 10¹⁷ to 10²¹ per cm³ that give the coefficient the carriers' own sign, and leave the Fermi level within 0.5 eV of the overlap. At 300, 600 and 900 K it is still rising at one of those limits. At 300, 600 and 900 K its coefficient is under 100 μV/K in size, so the carriers' own conduction of heat would leave a poor thermoelectric.", "The remaining notes are on the crystal's structure and ground state.", "Learned potentials relaxed some other structures of this formula and put them higher, and DFT didn't calculate them, so one may still be lower."]}, "run_times": {"this_property": ["Our DFT code, r²SCAN single point with band energies, 8 runs (6 atoms, 600 k-points): from 12 s (bands at 10 k-points) to 29 s (bands at 241 k-points) on 4 vCPUs (AMD EPYC), summing to 2.5 min.", "Gaussian-process model of a hybrid's correction to the bands, 5 runs: 2 to 3 s each on 4 vCPUs (Intel Xeon), summing to 12 s.", "Our DFT code, HSE06 single point with band energies, 4 runs (6 atoms, 75 k-points, light settings): from 79 s (bands at 20 k-points) to 3.6 min (bands at 28 k-points) on 16 vCPUs, summing to 9.0 min.", "BoltzTraP2, band interpolation and Boltzmann transport (6 atoms, 10 bands, 719 irreducible k-points): 31 s on 4 vCPUs (Intel Xeon).", "BoltzTraP2, band interpolation and search for valleys (6 atoms, 10 bands, 719 irreducible k-points): 27 s on 4 vCPUs (Intel Xeon).", "Together these used 2.7 vCPU-hours."]}}